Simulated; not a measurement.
{"formula": "Y3ScC2Te2", "space_group": "P3m1", "property": "orbital make-up of the electronic states", "method": {"name": "r²SCAN, with Löwdin's projections of the states", "program": "our DFT code", "known_error": "In our tests on 61 crystals, our DFT code and VASP agreed within 0.05 eV on a centre and 1 point on a share nine times in ten, but another choice of orbitals often changes a share by 10 to 60% of itself, and typically moves a centre by 0.1 eV, or by 0.3 for an early metal's d and 0.7 for a metal's p."}, "notes": ["Our DFT code projects the states on free atoms' orbitals, made orthogonal by Löwdin's method, and our own script averages over energy, so counts and shares are approximate.", "A shell's centre is the mean energy of the middle 80% of its filled states, over all its element's atoms, and its marks are the means around their 10% and 90% points. Its count includes its share of the bonds, so a formally empty shell has one too.", "Energies are from the Fermi level, and states are counted down to −17 eV. A shell may have gaps between its marks, so its centre is a mean and needn't be a level. Weight in a distant band can pull a mark far out, and the centre too.", "Densities of states are of both spins, and are converged to about 5%, except beside narrow peaks and in dips. Those at the Fermi level are averaged over about 0.1 eV, so beside a steep edge they take in its tail.", "The rest of the states lies in shells that aren't named, such as most elements' outer s, or in no orbital, as between the atoms. Most metals' empty p shells aren't projected on, so their neighbours' counts and shares take in part of that weight.", "The d shells of Y and Sc are wide enough to take in part of the neighbours' states, so their weight in the filled states and at the Fermi level can be too high.", "These states are calculated without spin–orbit coupling, which would split Te 5p."], "values": {"filled_shells": {"Y 4d": {"electrons_per_atom": 1.9, "centre_eV": null, "lower_mark_eV": null, "upper_mark_eV": -1.2}, "Sc 3d": {"electrons_per_atom": 1.6, "centre_eV": null, "lower_mark_eV": null, "upper_mark_eV": -1.2}, "C 2p": {"electrons_per_atom": 3.5, "centre_eV": -1.7, "lower_mark_eV": -2.7, "upper_mark_eV": -1.2}, "Te 5s": {"electrons_per_atom": 1.7, "centre_eV": -11.54, "lower_mark_eV": -12.2, "upper_mark_eV": -10.1}, "Te 5p": {"electrons_per_atom": 4.6, "centre_eV": -3.13, "lower_mark_eV": null, "upper_mark_eV": -1.2}}, "states_at_the_fermi_level_per_eV_per_atom": 0.12, "mean_states_per_eV_per_atom_in_ranges_from_the_fermi_level": {"−1.5 to 0 eV": 0.53, "−0.3 to 0 eV": 0.077, "0 to 0.3 eV": 0.18, "0 to 1.5 eV": 0.32}, "shares_at_the_fermi_level_percent": {"Y 4d": 50, "Te 5p": 24, "Sc 3d": 14, "C 2p": 8, "the rest": 3}, "states_at_the_fermi_level_per_eV_per_atom_of_its_element": {"Y 4d": 0.16, "Sc 3d": 0.14, "C 2p": 0.038, "Te 5s": 0.001, "Te 5p": 0.11}}, "structure": {"cell": {"a": 3.793, "c": 13.735}, "sites": [["Y", "1a", 0, 0, 0], ["Y", "1a", 0, 0, 0.3212], ["Y", "1b", "1/3", "2/3", 0.5131], ["Sc", "1b", "1/3", "2/3", 0.8198], ["C", "1c", "2/3", "1/3", 0.4175], ["C", "1c", "2/3", "1/3", 0.906], ["Te", "1a", 0, 0, 0.6749], ["Te", "1b", "1/3", "2/3", 0.1608]], "relaxed_in": "r²SCAN", "starting_structure": "a calculated one from the Open Quantum Materials Database"}, "ground_state": {"method": "r²SCAN", "program": "our DFT code", "energy_above_hull_meV_per_atom": 38, "magnetic_order": "none"}, "notes_on_the_results": {"notes": ["Part of Y 4d lies far down, among the s bands, which pull its lower mark down to −9.3 eV, and can pull its centre too, which comes out at −2.94 eV, so neither is given as a value.", "Part of Sc 3d lies far down, among the s bands, which pull its lower mark down to −7.3 eV, and can pull its centre too, which comes out at −2.36 eV, so neither is given as a value.", "Part of Te 5p lies far down, among the s bands, which pull its lower mark down to −4.7 eV, so that isn't given as a value.", "Within 1.5 eV of the Fermi level the density of states, per eV and atom and averaged over about 0.1 eV, is highest (1.79) at −1.40 eV. It stays above half of that from −2.38 to −1.12 eV, which reaches beyond those 1.5 eV. Within 1.5 eV of the Fermi level it is lowest (0.066) at −0.20 eV."]}, "run_times": {"this_property": ["Our DFT code, r²SCAN single point with density of states (8 atoms, 363 k-points, 2,000-point k-mesh for the density of states): 23 s on 16 vCPUs (AMD EPYC)."]}}